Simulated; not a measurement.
{"subject": "Diffusion of one W adatom on two layers of pseudomorphic Ta on W(110)", "series": ["Adatoms on two layers of pseudomorphic Ta on W(110), in which the adatom changes", "W adatoms on W(110), with a pseudomorphic cap beneath them, in which the cap changes"], "substrate": "The cell has Ta₃₂W₄₈ and one adatom, in 10.95 × 10.95 Å at 109°, and is 24.4 Å high. It was cut from the bcc crystal (a = 3.162 Å in r²SCAN+rVV10), with close-packed rows along x, and its lowest 32 atoms are held. The added element's arrangement is a chosen model, begun on the sites that continue the metal's own stacking, and wasn't compared with others, such as mixed, clustered or misfitted ones. The clean slab was relaxed in each semilocal method, also from one random shake, which found nothing lower by over 0.02 eV. No other reconstruction was tried, whatever the real face does.", "method": {"r²SCAN+rVV10": "Plane-wave PAW in the DFT code, with a cutoff of 450 eV (the middle of a smooth one), 3 × 3 k-points centred on Γ, Gaussian smearing of 0.15 eV extrapolated to zero, and a dipole correction. Spin is collinear, with a free moment. Each site and saddle is converged to 0.03 eV/Å on DFT's own forces, and each saddle's DFT curvature along its path is negative or nearly zero, unless a doubt says otherwise. Forces had an SCF tolerance of 1e-6 eV an atom, which is looser than the default. Each energy had the default, and the program's search for lower electronic states.", "PBEsol": "Converged in the same way at its own lattice constant (-0.2%), with a cutoff of 420 eV. Its points began at r²SCAN+rVV10's, and it had no search of its own for other sites or paths.", "RPBE": "Converged in the same way at its own lattice constant (+1.1%), with a cutoff of 420 eV. Its points began at r²SCAN+rVV10's, and it had no search of its own for other sites or paths.", "search": "The learned potential PET-MAD-S v1.6.0 and then PET-OMAD-S v1.0.0, corrected to this case's 11 r²SCAN+rVV10 points, proposed the structures. From 6 unlike places it found 1 site and traced 2 paths between sites, and 1 exchange with one surface atom, of which DFT followed the lowest if it came within about 0.6 eV of the hops. Every energy here is DFT's, but which sites a saddle joins, and the stability of each point in other directions, rest on that corrected potential. An exchange that DFT didn't follow can still end far below the adatom's lowest site.", "left_out": "The energies have no zero-point or thermal part, and no spin–orbit coupling. The cell is neutral, and the surface has no defects but those named."}, "known_errors": ["No measurement on a strained, capped, alloyed or partly covered metal was compared. Against 87 measured barriers on flat faces, mostly of metals, r²SCAN+rVV10's median error is 26% (0.08 eV), more often too high than too low, which misses our mark of 20%. Between cases that share an adatom or a substrate and differ by over 0.1 eV, it has the right order in 169 of 186 pairs, with a mean error of 47% of the mean difference. The measurements have errors too, and those of different laboratories sometimes differ severalfold. On the 67 that all three have, the median errors are 25% in r²SCAN+rVV10, 26% in PBEsol and 19% in RPBE.", "Against 26 measured adsorption energies of metal atoms, nearly all on metals, r²SCAN+rVV10's median error is 26% (0.53 eV; always guessing the measured median gives 15%), and it binds too strongly in 21. That misses our mark of 10%.", "A harder search from other starts, begun on another potential, was made for 24 random cases of this sort. It changed none of 31 barriers by over 0.03 eV, and 2 more had a value in only one of the searches. Rearranged structures are only met by chance, and it met one over 0.1 eV below the usual search's lowest in 1 of those cases. In one its lowest site was 1.6 eV (20%) higher.", "In 15 random cases on flat metals, two more layers with a finer k-mesh and more vacuum changed barriers by a mean of 0.01 eV (2% of their mean size) and at most 0.03 eV, and adsorption energies by a mean of 0.04 eV (1% or less of their mean size) and at most 0.14 eV. In 1 case the larger cell gave no barrier. In one more the two cells' lowest sites were unlike structures, 2.8 eV apart.", "In 11 random cases on flat metals, a wider cell changed barriers by a mean of 0.01 eV (3% of their mean size) and at most 0.07 eV, and adsorption energies by a mean of 0.04 eV (1% of their mean size) and at most 0.11 eV. In one more the two cells' lowest sites were unlike structures, 1.1 eV apart."], "meanings": "An adsorption energy is from the clean slab and the free atom, and is negative where the atom binds. A barrier for hopping is the highest saddle on the lowest route that was found from the adatom's lowest site to a copy of it, less that site's energy. A structure counts as rearranged, and not as a site, if an atom of the slab has left its place, or if the adatom lies over 2 Å below where it would touch the slab from above (by covalent radii).", "energies_eV": {"barrier for hopping, in the easiest direction": {"r²SCAN+rVV10": 0.652, "PBEsol": 0.66, "RPBE": 0.659}, "adsorption energy": {"r²SCAN+rVV10": -6.047, "PBEsol": -6.759, "RPBE": -5.666}}, "agreement_between_methods": ["The barrier for hopping spans 0.008 eV among these 3 methods, or 1% of their mean size.", "The adsorption energy spans 1.093 eV among these 3 methods, or 18% of their mean size.", "They agree on the sign of each energy that more than one of them gives."], "rates_per_second": {"about": "At 25, 100, 250 and 400 °C, for crossing one copy of that saddle from the site that its barrier counts from, by transition-state theory with no tunnelling or recrossing. Every method takes r²SCAN+rVV10's prefactors, which treat the adatom alone, on a held slab, as a quantum harmonic oscillator. The prefactors haven't been checked against measurements, and an error of 0.1 eV in a barrier changes a rate 49-fold at 25 °C and 5.6-fold at 400 °C.", "hopping, in the easiest direction": {"prefactor": "2.1e12, 2.1e12, 2.1e12, 2.1e12 (from vibrations of 1.9, 3.2 and 5.1 THz at the site, and 3.0 and 4.9 THz across the saddle)", "r²SCAN+rVV10": "2.0e1, 3.3e3, 1.1e6, 2.8e7", "PBEsol": "1.5e1, 2.6e3, 9.3e5, 2.4e7", "RPBE": "1.5e1, 2.7e3, 9.5e5, 2.5e7", "fastest_over_slowest": "1.4, 1.3, 1.2, 1.1"}}, "routes_in_r²SCAN+rVV10": {"barrier for hopping, in the easiest direction": "Routes of this height span the whole plane. On the corrected potential one of them has 1 move, of 2.7 Å, and advances by (2.7, 0.0) Å."}, "sites_and_saddles_in_r²SCAN+rVV10": {"lowest site": {"place": "a long bridge (the lattice's own site)", "nearest_neighbours_A": "2 Ta at 2.50, 2 Ta at 2.76", "height_over_the_clean_slab's_outermost_atom_A": 1.76, "most_displaced_atom_of_the_slab": "Ta, by 0.13 Å", "adatom's_Bader_charge_e": -0.59, "adatom's_Hirshfeld_moment_muB": 0.0, "change_in_the_work_function_eV": -0.4, "atoms_around_the_adatom_A": "W 0.00 0.00 0.00; Ta 0.97 1.38 -1.84; Ta -0.97 -1.38 -1.84; Ta 1.81 -1.28 -1.64; Ta -1.81 1.28 -1.64; Ta 0.00 0.00 -4.18"}, "saddle of the hop": {"energy_over_the_lowest_site_eV": 0.652, "place": "a short bridge", "nearest_neighbours_A": "2 Ta at 2.45", "height_over_the_clean_slab's_outermost_atom_A": 1.87, "most_displaced_atom_of_the_slab": "Ta, by 0.14 Å", "adatom's_Bader_charge_e": -0.52, "adatom's_Hirshfeld_moment_muB": 0.6, "cell's_moment_muB": 0.61, "change_in_the_work_function_eV": -0.44, "adatom's_rough_share_of_the_motion_along_the_path": 0.92, "atoms_around_the_adatom_A": "W 0.00 0.00 0.00; Ta -0.49 1.40 -1.95; Ta 0.49 -1.40 -1.95; Ta -2.22 -1.21 -1.76; Ta 2.22 1.22 -1.76; Ta 3.25 -1.31 -1.83; Ta -3.25 1.31 -1.83"}}, "clean_surface": {"work_function_eV": {"r²SCAN+rVV10": 5.17, "PBEsol": 5.04, "RPBE": 4.82}, "top_layer's_d_band_centre_from_the_Fermi_level_eV": {"r²SCAN+rVV10": {"Ta": 1.27}}}, "free_atom": {"moment_muB": {"r²SCAN+rVV10": 6.0, "PBEsol": 6.0, "RPBE": 6.0}, "note": "Each is that method's lowest state, while the real atom has 4 unpaired electrons (by ASE's table)."}, "run_times": ["r²SCAN+rVV10 relaxation of a bulk metal in the DFT code (1 atoms): 9 s on 8 vCPUs (AMD EPYC).", "r²SCAN+rVV10 relaxation of a clean slab (80 atoms): 785 s on 16 vCPUs (AMD EPYC).", "search for sites and paths on the learned potential PET-MAD-S v1.6.0 (81 atoms): 196 s on 8 vCPUs (AMD EPYC).", "r²SCAN+rVV10 single points that steer the search in the DFT code, 3 runs (81 atoms): 249 to 1,415 s each on 16 vCPUs (AMD EPYC, Intel Xeon).", "search for sites and paths on the learned potential PET-OMAD-S v1.0.0, corrected to the DFT points so far, 3 runs (81 atoms): 65 to 131 s each on 8 vCPUs (AMD EPYC, Intel Xeon).", "r²SCAN+rVV10 points that settle a minimum, and its search for lower states, in the DFT code (81 atoms): 1,500 s on 16 vCPUs (AMD EPYC).", "r²SCAN+rVV10 points that settle a saddle, and its search for lower states, in the DFT code (81 atoms): 1,395 s on 16 vCPUs (AMD EPYC).", "r²SCAN+rVV10 single point of a clean slab, with the search for lower states, in the DFT code (80 atoms): 2,415 s on 16 vCPUs (Intel Xeon).", "r²SCAN+rVV10 states of a free atom in the DFT code (1 atoms): 31 s on 8 vCPUs (AMD EPYC).", "r²SCAN+rVV10 single points for the adatom's vibrations in the DFT code, 2 runs (81 atoms): 395 to 1,122 s each on 16 vCPUs (AMD EPYC, Intel Xeon).", "PBEsol relaxation of a bulk metal in the DFT code (1 atoms): 8 s on 8 vCPUs (AMD EPYC).", "PBEsol relaxation of a clean slab, 2 runs (80 atoms): 40 to 394 s each on 16 vCPUs (AMD EPYC).", "PBEsol single point of a clean slab, with the search for lower states, in the DFT code (80 atoms): 454 s on 16 vCPUs (AMD EPYC).", "PBEsol states of a free atom in the DFT code (1 atoms): 13 s on 8 vCPUs (AMD EPYC).", "PBEsol points that settle a minimum, and its search for lower states, in the DFT code (81 atoms): 508 s on 16 vCPUs (Intel Xeon).", "PBEsol points that settle a saddle, and its search for lower states, in the DFT code (81 atoms): 1,008 s on 16 vCPUs (Intel Xeon 6975P-C).", "RPBE relaxation of a bulk metal in the DFT code (1 atoms): 7 s on 8 vCPUs (AMD EPYC).", "RPBE relaxation of a clean slab, 2 runs (80 atoms): 38 to 388 s each on 16 vCPUs (AMD EPYC).", "RPBE single point of a clean slab, with the search for lower states, in the DFT code (80 atoms): 573 s on 16 vCPUs (AMD EPYC).", "RPBE states of a free atom in the DFT code (1 atoms): 13 s on 8 vCPUs (AMD EPYC).", "RPBE points that settle a minimum, and its search for lower states, in the DFT code (81 atoms): 636 s on 16 vCPUs (Intel Xeon).", "RPBE points that settle a saddle, and its search for lower states, in the DFT code (81 atoms): 2,782 s on 16 vCPUs (Intel Xeon)."]}